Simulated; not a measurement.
{"formula": "MnSnF6", "space_group": "P312", "property": "band gap", "method": {"name": "HSE06, without phonons or spin–orbit coupling, but for the values that name the coupling", "program": "dft"}, "notes": ["Whether the gap is direct is judged in the zone of the magnetic cell, which is 4 times as large as the crystal's primitive cell and folds its bands.", "Excitations within a partly filled d shell can absorb light far below this gap.", "That is with the moments along c, and is only an estimate, since a magnet's band edges may be other states in the two methods.", "The remaining notes are on the crystal's structure and ground state.", "r²SCAN+U can choose the wrong magnetic order, or give one to a crystal that really has none."], "caution": "The crystal's structure or ground state is in some doubt; see the notes after the results.", "structure": {"cell": {"a": 5.081, "c": 4.893}, "sites": [["Mn", "1a", 0, 0, 0], ["Sn", "1d", "1/3", "2/3", 0.5], ["F", "6l", 0.0271, 0.3455, 0.2614]], "relaxed_in": "r²SCAN+U (U = 1.7 eV on Mn)", "starting_structure": "a calculated one from the Alexandria database"}, "values": {"band_gap_eV": 4.21, "gap_type": "indirect", "least_direct_gap_eV": 4.27, "band_gap_with_spin_orbit_eV": 4.21, "sizes_of_the_largest_moments_within_atomic_spheres_μB": {"Mn": 4.3}}, "ground_state": {"method": "r²SCAN+U", "program": "dft", "energy_above_hull_meV_per_atom": 8, "band_gap_eV": 3.13, "band_gap_with_spin_orbit_eV": 3.12, "magnetic_order": "antiferromagnetic"}, "notes_on_the_results": {"notes": ["Spin–orbit coupling doesn't change the gap in r²SCAN+U on this structure, and so is taken not to change HSE06's.", "The remaining notes are on the crystal's structure and ground state.", "The crystal lies 8 meV per atom above another structure of this formula, one from the Materials Project in space group R-3."], "on_the_method": {"known_error": "We have no test on such salts of divalent manganese, and in our tests on ten ionic halides without moments, to which it gave 4 to 6 eV, HSE06 was 1.1 to 2.6 eV narrower than the measured band gap."}}, "run_times": {"this_property": ["HSE06 single point with band energies (32 atoms, 15 k-points, bands at 6 k-points, spin-polarised): 3.9 min on 16 vCPUs (Intel Xeon)."]}}